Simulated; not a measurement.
{"formula": "AgCuCd2F8", "space_group": "P-1", "property": "relaxed structure and formation energy", "method": {"name": "r²SCAN+U (U = 3 eV on Cu)", "program": "dft", "known_error": "On oxides, oxysalts and halides of mono- and divalent Cu in our tests, each left out of the fit of its elements' energies, it missed measured formation enthalpies by 0.02 eV per atom on average. Its competing phases and elements may have used any of our builds. Put on one zero, their energies agreed within 0.13 meV per atom in nine of ten, but about one magnetic run in fifty ended in another state."}, "notes": ["DFT took every step of the relaxation. No distortion of lower symmetry was looked for, except any that an order of spins or orbitals brings, so the crystal may be unstable against one.", "The hull is built from a list of measured and predicted phases of these elements, in the same method. Most of those were relaxed by a learned potential and then loosely by DFT, which in a few left the potential's cell as it was.", "The energies of the metals with a U, and of O₂, F₂ and Cl₂, each have a shift that is fitted to measured formation enthalpies.", "A label such as F1 counts that element's sites, in the structure's order.", "The formation energy is relative to fcc Ag, Cu's fitted energy, hcp Cd and F₂'s fitted energy.", "Our list of phases has no other structure of this formula, so none was compared.", "r²SCAN+U can choose the wrong magnetic order, or give one to a crystal that really has none.", "Where Cu is beyond divalent, the gap and the moments can be false: r²SCAN with a U gave both to LaCuO₃, whose films are paramagnetic metals (Wang et al., arXiv:2504.07369, 2025)."], "caution": "Some of these results are doubtful; see the notes after them.", "values": {"formation_energy_eV_per_atom": -2.035, "energy_above_hull_meV_per_atom": 31, "band_gap_eV": 1.28, "gap_is_direct": false, "least_direct_gap_eV": 1.58, "density_g_per_cm3": 5.88, "volume_Å3_per_atom": 12.89, "magnetic_order": "ferrimagnetic", "kind_of_order_is_decided_in_this_method": true, "net_moment_μB_per_formula_unit": 0.0, "dimensions_of_bonding": 3, "is_polar": false, "nearest_neighbours_Å": {"Cu–F": 1.9, "Ag–F": 2.08, "Cd–F": 2.28}, "neighbours": {"Ag": "8 F (4 at 2.08 to 2.13 and 4 at 2.67 to 2.69 Å) [distorted AgF₈ cube]", "Cu": "8 F (4 at 1.90 to 1.93 and 4 at 2.73 to 2.74 Å) [CuF₄ square, angles 84 to 96°]", "Cd": "8 F at 2.28 to 2.43 Å [CdF₈ cube]", "F1": "1 Ag at 2.13 Å, 2 Cd at 2.28 and 2.33 Å and 1 Cu at 2.73 Å", "F2": "1 Cu at 1.90 Å, 2 Cd at 2.33 and 2.43 Å and 1 Ag at 2.69 Å", "F3": "2 Cu at 1.93 and 2.74 Å and 2 Cd at 2.33 and 2.34 Å", "F4": "2 Ag at 2.08 and 2.67 Å and 2 Cd at 2.28 and 2.42 Å"}, "shortest_distances_of_other_pairs_Å": {"Cu–Cd": 3.41, "Ag–Cd": 3.52, "Cd–Cd": 3.77, "Ag–Ag": 3.85, "Cu–Cu": 3.85, "Ag–Cu": 3.85}, "lowest_mixture_of_other_formulas": [{"formula": "AgCdF4", "space_group": "I4/mcm", "share_of_atoms": 0.5, "formation_energy_eV_per_atom": -1.929, "structure_is_by_analogy": true}, {"formula": "CuCdF4", "space_group": "I4/mcm", "share_of_atoms": 0.5, "formation_energy_eV_per_atom": -2.203, "structure_is_from": "the Materials Project"}], "energy_above_that_mixture_meV_per_atom": 31}, "structure": {"cell": {"a": 3.851, "b": 5.3, "c": 7.704, "alpha": 82.82, "beta": 88.93, "gamma": 82.64}, "sites": [["Ag", "1a", 0, 0, 0], ["Cu", "1b", 0, 0, 0.5], ["Cd", "2i", 0.4966, 0.4889, 0.2566], ["F", "2i", 0.0525, 0.2702, 0.775], ["F", "2i", 0.0576, 0.2223, 0.2917], ["F", "2i", 0.4152, 0.7623, 0.4724], ["F", "2i", 0.4525, 0.7464, 0.9733]], "relaxed_in": "r²SCAN+U (U = 3 eV on Cu)", "before_relaxation": {"source": "a calculated one from the Alexandria database", "space_group": "P-1", "cell": {"a": 3.94, "b": 5.423, "c": 7.889, "alpha": 82.17, "beta": 88.38, "gamma": 82.04}, "sites": [["Ag", "1a", 0, 0, 0], ["Cu", "1b", 0, 0, 0.5], ["Cd", "2i", 0.4954, 0.4877, 0.2559], ["F", "2i", 0.0545, 0.2797, 0.7794], ["F", "2i", 0.0646, 0.2168, 0.2946], ["F", "2i", 0.403, 0.7586, 0.4722], ["F", "2i", 0.4498, 0.7458, 0.9697]]}}, "notes_on_the_results": {"notes": ["Through its 8 F, Ag shares edges with 2 Ag, 2 Cu and 8 Cd. Through its 8 F, Cu shares edges with 2 Ag, 2 Cu and 8 Cd. Through its 8 F, Cd shares edges with 4 Ag, 4 Cu and 4 Cd.", "Started from a learned potential's guess instead, DFT relaxes the crystal into another form, which isn't clearly lower.", "Occupations of the d shells' natural orbitals, out of 1 for each spin, with U = 3 eV on Cu: Cu, majority 1.00 × 2, 0.99 × 3 and minority 1.00 × 2, 0.99, 0.98, 0.23.", "The electrons with a U may settle in several states, and this is the lowest that a search found in this cell.", "The band gap runs from the top of the valence bands at the zone-boundary point k = (0, 0.5, 0) in the spin of the positive moments to the bottom of the conduction bands at the zone-boundary point k = (0.5, 0.5, 0.5) in the other. The least direct gap within one spin lies at Γ. Here k is in the reciprocal axes of the conventional cell.", "The crystal has moments on Ag, which has no U, and in our tests on such compounds the gap in r²SCAN+U was typically a third of HSE06's."]}, "run_times": {"relaxation_and_ground_state": ["The learned potential PET-MAD, first guess at the structure, which DFT may not use (12 atoms): 10 s on 4 vCPUs (Intel Xeon).", "r²SCAN+U single point, 17 runs (12 atoms): from 11 s (40 k-points, light settings) to 61 s (72 k-points, spin-polarised) on 4 vCPUs (Intel Xeon), summing to 7.0 min.", "r²SCAN+U single point, 32 runs (spin-polarised): from 5 s (24 atoms, 20 k-points, light settings) to 55 s (24 atoms, 140 k-points) on 16 vCPUs, summing to 10 min.", "r²SCAN+U search for the lowest filling of the orbitals, 4 runs (spin-polarised, light settings): from 21 s to 39 s (both of those: 12 atoms, 18 k-points) on 4 vCPUs (Intel Xeon), summing to 2.0 min.", "r²SCAN+U relaxation, 3 runs (12 atoms, spin-polarised): from 13 s (40 k-points, 5 steps) to 44 s (112 k-points, 7 steps) on 16 vCPUs (Intel Xeon), summing to 71 s.", "r²SCAN+U single point with band energies, 2 runs (12 atoms, 280 k-points, spin-polarised): 31 s (bands at 36 k-points) and 41 s (bands at 241 k-points) on 16 vCPUs (Intel Xeon).", "Together these used 3.9 vCPU-hours."]}}